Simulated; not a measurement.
{"material": "amorphous Al₇₂Si₂₈ oxide", "family": "silicate glasses and oxynitrides", "design": {"base": "Al", "second": "Si", "second_percent": 28, "third": null, "third_percent": 0, "fourth": null, "fourth_percent": 0, "nitrogen": 0}, "nominal_atomic_percent": {"Al": 27.27, "O": 62.12, "Si": 10.61}, "method": "One cell of this glass, which learned potentials quenched from the melt and DFT then relaxed. One cell's values scatter about the glass's. Springs kept the hot anions from pairing. So fast a quench leaves more disorder than a real glass has, and the composition may really crystallise or unmix. VASP then calculated the cells in r²SCAN+rVV10 at one k-point, without spin. A cell counts as relaxed if no force is over 0.15 eV/Å. A learned potential proposes how the ions follow a strain or a field, and directions in which it slides are pinned. That can leave one cell's modulus a fifth too high. The moduli are Voigt's averages, an upper bound. Neighbours are counted within 1.32 times the cation's usual distance to its three nearest anions, and their means are over the cations. The mean bond length averages each kind of bond's median. The formation energy is from the elements' crystals and molecules, whose runs had their own cutoff and k-meshes, with no correction. The electrons' responses are plain r²SCAN's. The spectrum is of independent electrons on a finer mesh, with the empty bands raised by HSE06's shift. Tauc's line is fitted where α is 30,000 to 200,000 per cm, and no gap is given where it ends well below the cells' lowest transitions. The index is at 633 nm, from ε∞ in a finite field, with that spectrum's dispersion.", "check_against_measurements": {"summary": "Against measurements on dense films and bulk glasses of oxides and oxynitrides, this method's mean error, and its root-mean-square error in a change, were: density 1% low and 5% (45 cases); Young's modulus 18% low and 21% (29 cases); index 1% high and 3% (34 cases); dielectric constant κ 3% low and 37% (76 cases); Tauc gap 13% low and 23% (31 cases, and 1 with no value). Over amorphous materials of all sorts, they were 1% high and 2% for 50 bond lengths, and 1% high and 13% for 53 coordination numbers. No formation energy or thermal conductivity was compared.", "properties": {"density": {"bar": "met", "least_change_taken_as_resolved": "12%"}, "Young's modulus": {"bar": "missed, with an error in a change of 21% (23% among films), against a bar of 11% and 64% for predicting no change", "least_change_taken_as_resolved": "26%"}, "refractive index": {"bar": "missed, with an error in a change of 4.1% among films, against a bar of 3.5% and 19% for predicting no change", "least_change_taken_as_resolved": "7%"}, "dielectric constant κ": {"bar": "missed, with an error in a change of 37% (45% among films), against a bar of 15% and 90% for predicting no change", "least_change_taken_as_resolved": "57%"}, "Tauc gap": {"bar": "missed, with an error in a change of 23%, against a bar of 9% and 39% for predicting no change", "least_change_taken_as_resolved": "26%"}, "mean bond length": {"bar": "missed, with an error in a change of 2.7% among films, against a bar of 2% and 22% for predicting no change", "least_change_taken_as_resolved": "4%"}, "mean coordination number": {"bar": "missed, with an error in a change of 13% (15% among films), against a bar of 10% and 69% for predicting no change", "least_change_taken_as_resolved": "17%"}}}, "atoms_in_the_cell": {"Al": 28, "O": 64, "Si": 11}, "density_g_per_cm3": 2.885, "youngs_modulus_gpa": 134.579, "mean_coordination": 4.385, "mean_bond_length_angstrom": 1.757, "formation_energy_ev_per_atom": -3.108, "static_dielectric_constant": 6.875, "refractive_index": 1.617, "tauc_gap_ev": 6.052, "bulk_modulus_gpa": 92.742, "shear_modulus_gpa": 53.483, "electronic_dielectric_constant": 2.579, "hse06_gap_between_levels_at_gamma_ev": 5.58, "failures": [], "structure_from_the_learned_potential": {"cubic_cell_side_angstrom": 10.643, "positions_angstrom": {"Al": [[5.485, 3.42, 6.707], [8.172, 8.498, 0.472], [6.772, 5.598, 8.325], [7.683, 0.848, 0.071], [0.748, 5.409, 2.315], [8.875, 6.241, 6.224], [5.902, 8.761, 2.625], [9.554, 3.049, 0.993], [8.107, 8.363, 7.741], [3.492, 4.99, 7.726], [5.864, 7.937, 10.134], [4.716, 7.503, 4.575], [2.652, 8.083, 2.985], [2.701, 2.44, 5.903], [2.763, 3.03, 2.709], [4.04, 0.999, 9.314], [3.931, 10.085, 6.626], [10.391, 9.07, 6.299], [0.784, 7.235, 0.383], [7.968, 2.544, 8.669], [10.394, 2.475, 3.416], [1.484, 4.065, 10.118], [8.96, 0.042, 2.619], [4.121, 0.418, 4.006], [2.52, 7.239, 6.192], [6.904, 4.737, 0.114], [3.167, 5.126, 4.473], [6.601, 0.563, 7.465]], "O": [[7.773, 0.711, 6.04], [9.397, 2.49, 7.417], [4.275, 0.193, 0.22], [2.574, 9.902, 3.256], [5.205, 10.351, 2.713], [7.18, 5.217, 3.119], [9.023, 8.002, 5.982], [8.575, 2.329, 10.369], [6.022, 3.497, 5.037], [4.022, 1.678, 2.593], [4.203, 8.174, 9.842], [10.044, 4.984, 6.41], [0.017, 3.757, 2.277], [0.112, 0.09, 9.662], [7.813, 10.134, 3.797], [3.142, 0.728, 5.532], [1.41, 1.741, 3.225], [2.334, 1.433, 9.308], [3.245, 3.297, 4.45], [9.978, 8.235, 10.615], [7.391, 5.643, 5.607], [2.711, 5.405, 6.168], [2.775, 6.988, 4.368], [1.071, 2.853, 6.276], [1.485, 8.282, 9.696], [7.54, 0.68, 8.962], [0.798, 5.483, 0.418], [8.441, 4.599, 1.079], [6.61, 2.397, 7.496], [5.319, 5.08, 7.502], [6.315, 6.25, 9.928], [2.929, 6.871, 7.989], [2.832, 9.575, 7.975], [1.168, 8.233, 6.115], [4.034, 8.381, 5.965], [8.081, 6.6, 7.82], [5.424, 10.62, 5.242], [6.377, 8.643, 0.992], [9.284, 1.736, 2.228], [9.856, 8.91, 8.099], [0.468, 2.593, 0.024], [9.491, 2.339, 4.83], [3.772, 3.177, 7.091], [10.297, 0.147, 6.134], [5.339, 4.34, 0.764], [6.909, 9.335, 6.805], [4.79, 2.53, 9.69], [3.179, 4.605, 9.497], [8.495, 10.182, 0.975], [0.676, 4.171, 8.558], [1.433, 7.389, 1.965], [1.562, 0.349, 1.06], [8.206, 7.134, 1.556], [7.471, 4.204, 9.138], [4.392, 7.882, 2.805], [2.278, 4.829, 2.941], [4.887, 0.324, 7.883], [9.883, 5.959, 3.078], [7.42, 8.579, 9.426], [4.963, 5.737, 4.486], [6.307, 8.359, 4.358], [10.583, 10.163, 3.034], [6.427, 1.394, 1.142], [2.838, 3.339, 0.874]], "Si": [[8.487, 5.771, 2.318], [1.339, 0.172, 2.651], [6.444, 4.954, 4.542], [4.146, 3.696, 10.554], [0.048, 3.722, 7.154], [9.276, 1.372, 6.072], [4.993, 0.803, 1.498], [6.912, 9.83, 5.143], [0.031, 9.167, 9.442], [2.987, 8.249, 8.835], [1.17, 1.144, 10.338]]}}, "structure_relaxed_by_dft": {"cubic_cell_side_angstrom": 10.633, "positions_angstrom": {"Al": [[5.472, 3.408, 6.706], [8.168, 8.482, 0.466], [6.767, 5.591, 8.317], [7.694, 0.843, 0.073], [0.75, 5.41, 2.313], [8.856, 6.243, 6.217], [5.9, 8.757, 2.634], [9.552, 3.043, 0.991], [8.09, 8.362, 7.74], [3.482, 4.982, 7.72], [5.853, 7.927, 10.131], [4.704, 7.494, 4.568], [2.649, 8.078, 2.977], [2.693, 2.438, 5.892], [2.763, 3.034, 2.703], [4.053, 1.017, 9.311], [3.926, 10.08, 6.612], [10.365, 9.06, 6.271], [0.771, 7.232, 0.376], [7.958, 2.539, 8.669], [10.384, 2.475, 3.414], [1.489, 4.067, 10.116], [8.957, 0.028, 2.62], [4.123, 0.424, 4.004], [2.508, 7.228, 6.183], [6.897, 4.736, 0.124], [3.164, 5.122, 4.465], [6.593, 0.556, 7.462]], "O": [[7.766, 0.694, 6.031], [9.39, 2.485, 7.409], [4.287, 0.2, 0.221], [2.585, 9.897, 3.257], [5.212, 10.35, 2.717], [7.177, 5.222, 3.125], [8.986, 8.004, 5.958], [8.586, 2.319, 10.354], [6.006, 3.478, 5.033], [4.026, 1.688, 2.589], [4.197, 8.187, 9.823], [10.021, 4.983, 6.42], [0.015, 3.758, 2.278], [0.108, 0.099, 9.644], [7.805, 10.113, 3.789], [3.137, 0.734, 5.523], [1.408, 1.742, 3.22], [2.347, 1.427, 9.301], [3.242, 3.297, 4.444], [9.962, 8.231, 10.585], [7.373, 5.619, 5.622], [2.703, 5.396, 6.16], [2.773, 6.984, 4.361], [1.059, 2.848, 6.248], [1.481, 8.279, 9.676], [7.532, 0.676, 8.957], [0.793, 5.483, 0.416], [8.433, 4.57, 1.092], [6.608, 2.39, 7.484], [5.31, 5.068, 7.498], [6.297, 6.24, 9.918], [2.922, 6.863, 7.981], [2.808, 9.565, 7.94], [1.136, 8.193, 6.107], [4.025, 8.369, 5.962], [8.078, 6.599, 7.818], [5.412, 10.605, 5.247], [6.381, 8.614, 1.005], [9.295, 1.718, 2.221], [9.836, 8.915, 8.072], [0.476, 2.596, 0.028], [9.457, 2.347, 4.817], [3.759, 3.168, 7.09], [10.289, 0.15, 6.115], [5.333, 4.35, 0.796], [6.889, 9.328, 6.813], [4.8, 2.549, 9.687], [3.183, 4.614, 9.494], [8.496, 10.162, 0.974], [0.706, 4.154, 8.542], [1.428, 7.388, 1.957], [1.559, 0.339, 1.058], [8.224, 7.098, 1.518], [7.467, 4.2, 9.136], [4.388, 7.882, 2.802], [2.281, 4.832, 2.932], [4.877, 0.325, 7.879], [9.881, 5.958, 3.097], [7.408, 8.569, 9.421], [4.954, 5.728, 4.476], [6.297, 8.347, 4.364], [10.578, 10.135, 3.043], [6.445, 1.397, 1.147], [2.83, 3.344, 0.872]], "Si": [[8.491, 5.755, 2.32], [1.341, 0.169, 2.652], [6.432, 4.938, 4.54], [4.146, 3.712, 10.555], [0.049, 3.714, 7.148], [9.263, 1.375, 6.062], [5.006, 0.814, 1.503], [6.91, 9.815, 5.146], [0.028, 9.166, 9.416], [2.978, 8.25, 8.815], [1.171, 1.145, 10.325]]}}, "run_times": ["melt and quench on the learned potential PET-MAD-S 1.6 (with VASP's single points, to correct its pressure), 6 runs (100 to 103 atoms): 3,840 to 7,487 s each on 4 vCPUs (AMD EPYC, Intel Xeon).", "r²SCAN+rVV10 relaxation in VASP, 6 runs (100 to 103 atoms): 151 to 391 s each on 16 vCPUs (AMD EPYC, Intel Xeon).", "r²SCAN response to a field in VASP, 4 runs (103 atoms): 762 to 885 s each on 16 vCPUs (AMD EPYC).", "r²SCAN+rVV10 force constants in VASP, 4 runs (103 atoms): 312 to 561 s each on 16 vCPUs (AMD EPYC, Intel Xeon).", "r²SCAN+rVV10 elastic constants in VASP, with no result: 864 s on 16 vCPUs (AMD EPYC).", "HSE06 levels in VASP, 4 runs (103 atoms): 114 to 508 s each on 16 vCPUs (AMD EPYC).", "r²SCAN optical spectrum in VASP, 4 runs (103 atoms): 304 to 614 s each on 16 vCPUs (AMD EPYC, Intel Xeon).", "r²SCAN+rVV10 elastic constants in VASP, 5 runs (100 to 103 atoms): 662 to 899 s each on 16 vCPUs (AMD EPYC, Intel Xeon)."]}